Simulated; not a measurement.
{"formula": "FeIr3", "space_group": "I4/mmm", "property": "surface energy and work function", "of": {"face": "(0 0 1)", "terminations": ["2 Ir, with FeIr at 1.90 Å beneath it as cut", "FeIr, with 2 Ir at 1.90 Å beneath it as cut"]}, "method": {"name": "r²SCAN on a slab", "program": "dft", "known_error": "In our r²SCAN tests on four faces of Fe and Ni, work functions were 0.25 to 1.0 eV too low, and Fe's mean surface energy matched measurement; other magnets' are untested."}, "notes": ["The slab was started in the crystal's magnetic order, and no other was tried at the face.", "The surface stress is rough: in our test on one face of a metal, it went from 0.8 to 1.9 N/m with the mesh and the thickness.", "The moments are sizes, for each element's outermost atoms, however deep those lie. Each is within a sphere whose radius is about 0.4 of its atom's shortest bond, so a change in that bond at the face changes the value by that alone.", "The cut breaks 27.5 Fe–Ir (2.69 Å) and 27.5 Ir–Ir (2.69 Å) bonds per nm², for the two new faces together.", "The slab's two sides differ, so its energy and stress are their means, and any pair of numbers is in the order of the terminations.", "The slab is bare and stoichiometric. A learned potential (PET-OMat) chose its cut and starting positions, from which r²SCAN relaxed it, with its middle held. A reconstruction may have been missed, and no other thickness was tried.", "The values leave out spin–orbit coupling.", "The remaining notes are on the crystal's structure and ground state.", "r²SCAN puts the magnetic metals Cr, Fe and Co too low in energy beside many of their compounds, so one that has been made can seem unstable, most of all where that element is among its competing phases.", "r²SCAN can give a metal moments that are too large, or that the real one lacks, and can choose the wrong order."], "caution": "The crystal's structure or ground state is in some doubt; see the notes after the results.", "values": {"mean_surface_energy_J_per_m2": 3.08, "work_function_eV": [5.26, 5.26], "mean_tensile_surface_stress_averaged_over_directions_N_per_m": 3.7, "outer_atoms_move_out_from_slab_middle_A": [{"Ir": -0.07}, {"Ir": -0.08, "Fe": 0.01}], "moment_within_spheres_of_topmost_atoms_μB": [{"Fe": 3.2}, {"Fe": 3.37}], "their_moment_within_spheres_in_the_crystal_μB": [{"Fe": 3.22}, {"Fe": 3.22}]}, "structure": {"cell": {"a": 3.813, "c": 7.587}, "sites": [["Fe", "2a", 0, 0, 0], ["Ir", "2b", 0, 0, 0.5], ["Ir", "4d", 0, 0.5, 0.25]], "relaxed_in": "r²SCAN", "starting_structure": "a calculated one from the Materials Project", "slab": {"atoms": 12, "thickness_A": 11.4, "surface_cell": {"a": 3.81, "b": 3.81, "gamma": 90.0}}}, "ground_state": {"method": "r²SCAN", "program": "dft", "energy_above_hull_meV_per_atom": 16, "magnetic_order": "ferromagnetic"}, "notes_on_the_results": {"notes": ["The remaining notes are on the crystal's structure and ground state.", "A non-collinear magnetic order, of which none was calculated, is likely to be lower."]}, "run_times": {"this_property": ["The learned potential PET-OMat, first guess at the structure, which DFT may not use (4 atoms): 9 s on 4 vCPUs (AMD EPYC).", "The learned potential PET-OMat, screening and relaxations of candidate slabs, 3 runs (at most 96 atoms): from 24 s (1 face) to 86 s (13 faces) on 16 vCPUs (AMD EPYC), summing to 2.2 min.", "r²SCAN relaxation in a fixed cell, 4 runs (spin-polarised, cell with vacuum): from 21 s (12 atoms, 100 k-points, 4 steps) to 91 s (24 atoms, 48 k-points, 5 steps) on 16 vCPUs (AMD EPYC), summing to 3.1 min.", "r²SCAN single point, 5 runs (spin-polarised): from 21 s (12 atoms, 225 k-points, cell with vacuum) to 1.7 min (24 atoms, 96 k-points, cell with vacuum) on 16 vCPUs (AMD EPYC), summing to 4.6 min.", "r²SCAN single point, 3 runs (4 atoms, spin-polarised): from 72 s (4,050 k-points) to 2.0 min (3,960 k-points) on 4 vCPUs (AMD EPYC), summing to 4.5 min.", "Together these used 3.0 vCPU-hours.", "These runs were for 4 cuts of its faces together."]}}